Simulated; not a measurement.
{"fragment": "HCl", "formula": "HCl", "face": "NiAl(110)", "about": "Part of a network of reactions for the thermal atomic layer deposition of NiAl on itself. The slab was cut from the crystal at rev-vdW-DF2's lattice (a = 2.881 Å), and is 6.2 Å thick, with its lowest 50% of atoms held and Al and Ni outermost. In rev-vdW-DF2 it had the lowest surface energy of 8 endings of 5 low-index faces that aren't polar, each in its smallest cell, at chemical potentials midway between those of the film's equilibria with its two neighbouring solids. In rev-vdW-DF2's tests of this slab with Cl, CO and an adatom, a finer k-mesh than the energies' moved an energy of adsorption by up to 0.02 eV (1.2%), a wider cell (where the site was the same) by 0.01 eV (1.1%), and more held layers by 0.04 eV (2.9%), where the percentages are of those energies' mean size.", "method": "Plane-wave PAW DFT. rev-vdW-DF2 made the structures and vibrations, from starts that learned potentials proposed, and r²SCAN+rVV10, optB88-vdW and RPBE are single points on those structures. optB88-vdW is close kin to rev-vdW-DF2, so their agreement shows little, and RPBE has no dispersion, so it binds large fragments too weakly. A star marks what is adsorbed. Each fragment is alone in its cell on a clean face, where a film that grows is crowded and rough. Energies are electronic, with no zero-point energy unless they say so. The slab is Al32Ni32, with its lowest 32 atoms held, in a cell of 0.94 nm² by 22.5 Å, with a dipole correction. Its k-mesh is 2×2 shifted for structures and 3×3 for energies, which are extrapolated from a Gaussian smearing of 0.2 eV. Each energy had a search for lower electronic states. rev-vdW-DF2's also tested for a magnet, and the other methods have spin only where it found one. Free molecules and solids were relaxed in rev-vdW-DF2 too, in cells and meshes of their own, and each method has one cutoff for them and the slab. Atoms count as bonded within 1.22 times the sum of their covalent radii plus 0.1 Å, and hollows of different stacking aren't told apart. Wavenumbers are with the slab held still, so by the reduced mass the stretch of a bond to one of its atoms is too low, by up to about half where that atom is much the lighter.", "search": "The learned potential PET-MAD relaxed 32 starts, which were made by docking it at random sites. It then tried 16 changes to the lowest. Another learned potential relaxed 48 more starts. DFT relaxed 5 of the proposed structures.", "known_errors": ["Against 9 binding energies of H, O and small molecules on Ru, Rh and Ir, derived from measurements, the mean absolute error was 0.33 eV (29% of the mean size) in rev-vdW-DF2, 0.49 (43%) in r²SCAN+rVV10, 0.33 (29%) in optB88-vdW and 0.29 (25%) in RPBE. In rev-vdW-DF2, all of them were too strong. RPBE's error is mostly that of NH₃ and two alkanes, which it binds too weakly or not at all. In rev-vdW-DF2, 7 differences between them of over 0.2 eV (0.61 on average) were 25% off, and 100% had the right sign. So rev-vdW-DF2 missed our pass mark (0.2 eV and 25%, with differences under 50% off and 85% right in sign). Trends between faces are barely tested. No measured case had a halogen, a precursor or a large ligand, or was on Mo or a compound.", "A random 75 early fragments were searched again, about three times as hard and from another seed. In rev-vdW-DF2 that found a state over 0.1 eV lower (3% of a mean formation energy) in 6 of them, by at most 0.8 eV. The larger ones among them had had about 50 to 65 starts on PET-MAD, where later ones have 112."], "first_starts_that_became_something_else_on_PET-MAD": {"Cl* + H*": 11}, "adsorption_energy_eV": {"reaction": "HCl(g) → HCl*", "rev-vdW-DF2": -0.23, "r²SCAN+rVV10": -0.24, "optB88-vdW": -0.27, "RPBE": 0.0, "range": "0.27 eV, 146% of their mean size (0.04 eV without RPBE)", "signs": "too near zero to tell"}, "desorption": {"about": "Whole, by detailed balance with an ideal gas, assuming that every collision sticks with no barrier, on 15 sites a nm². It may react sooner. The adsorbate's atoms vibrate harmonically on a rigid slab, with imaginary modes and those under 50 cm⁻¹ raised to that, which understates the entropy of what is loosely bound.", "°C": [200, 300, 400], "rev-vdW-DF2_zero_point_change_on_adsorbing_eV": 0.01, "free_energy_of_adsorption_at_10_Pa_eV": {"rev-vdW-DF2": [0.7, 0.89, 1.08], "r²SCAN+rVV10": [0.7, 0.89, 1.07], "optB88-vdW": [0.67, 0.86, 1.04]}, "log10_rate_constant_per_s": {"rev-vdW-DF2": [11.6, 11.9, 12.1], "r²SCAN+rVV10": [11.6, 11.9, 12.1], "optB88-vdW": [11.2, 11.6, 11.9], "range": [0.4, 0.3, 0.2]}, "unbound_at_this_structure_or_too_weakly_bound_for_a_rate_in": ["RPBE"]}, "in_rev-vdW-DF2": {"bonded": "no bond to the slab", "bonds_to_the_slab_Å": "none, and the nearest contact is 2.28 Å", "own_bonds_Å": {"Cl1–H2": 1.32}, "bader_charge_e": -0.11, "bader_charges_e": {"Cl1": -0.34, "H2": 0.23}, "work_function_eV": {"clean": 4.89, "with_it": 5.37}, "largest_move_of_a_slab_atom_Å": 0.01, "wavenumbers_cm-1": "12 14 66 186 262 2355", "structure_Å": "Cl1 0.00 0.00 3.42; H2 -0.01 -0.02 2.10"}, "run_times": ["a search for a fragment's poses with the learned potential PET-MAD (66 atoms): 131 s on 16 vCPUs (AMD EPYC).", "relaxations with a learned potential, and not DFT (66 atoms): 4 s on one shared H100.", "rev-vdW-DF2 relaxation of a slab, 6 runs (64 to 66 atoms): 23 to 84 s each on 16 vCPUs (AMD EPYC).", "rev-vdW-DF2 single point on a slab, with a search for lower electronic states, 3 runs (64 to 66 atoms): 11 to 191 s each on 16 vCPUs (AMD EPYC).", "r²SCAN+rVV10 single point on a slab, with a search for lower electronic states, 2 runs (64 to 66 atoms): 71 to 105 s each on 16 vCPUs (AMD EPYC).", "optB88-vdW single point on a slab, with a search for lower electronic states, 2 runs (64 to 66 atoms): 18 to 40 s each on 16 vCPUs (AMD EPYC).", "RPBE single point on a slab, with a search for lower electronic states, 2 runs (64 to 66 atoms): 17 to 30 s each on 16 vCPUs (AMD EPYC).", "rev-vdW-DF2 force constants of an adsorbate by finite differences in the DFT code (66 atoms): 136 s on 16 vCPUs (AMD EPYC)."]}